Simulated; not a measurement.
{"formula": "Cs2HgMnCl6", "space_group": "Fm-3m", "property": "relaxed structure and formation energy", "method": {"name": "r²SCAN+U+rVV10 (U = 1.7 eV on Mn)", "program": "dft", "known_error": "On oxides and halides with a U in our tests, it missed measured formation enthalpies by 0.03 eV per atom and volumes by 2% on average. Its competing phases and elements may have used any of our builds. Put on one zero, their energies agreed within 0.13 meV per atom in nine of ten, but about one magnetic run in fifty ended in another state."}, "notes": ["A learned potential took the relaxation's first steps, and DFT finished it. No distortion of lower symmetry was looked for, except any that an order of spins or orbitals brings, so the crystal may be unstable against one.", "The values with spin–orbit coupling rest on a further run, with no atom moved and the spins started along c. All the others leave it out.", "The hull is built from a list of measured and predicted phases of these elements, in the same method. Most of those were relaxed by a learned potential and then loosely by DFT, which in a few left the potential's cell as it was.", "The energies of the metals with a U, and of O₂, F₂ and Cl₂, each have a shift that is fitted to measured formation enthalpies.", "The formation energy is relative to bcc Cs, solid Hg, Mn's fitted energy and Cl₂'s fitted energy.", "Our list of phases has no other structure of this formula, so none was compared.", "Its gap is called direct or indirect in the zone of the magnetic cell, which is twice as large as the crystal's primitive cell and folds its bands.", "In our tests on five chlorides and bromides, the gap in r²SCAN with a U was up to 1.5 eV too narrow.", "r²SCAN+U+rVV10 can choose the wrong magnetic order, or give one to a crystal that really has none."], "values": {"formation_energy_eV_per_atom": -1.702, "energy_above_hull_meV_per_atom": 7, "band_gap_eV": 1.01, "gap_is_direct": true, "least_direct_gap_eV": 1.01, "density_g_per_cm3": 4.39, "volume_Å3_per_atom": 27.78, "magnetic_order": "antiferromagnetic", "kind_of_order_is_decided_in_this_method": true, "net_moment_μB_per_formula_unit": 0.0, "formation_energy_with_spin_orbit_eV_per_atom": -1.697, "band_gap_with_spin_orbit_eV": 0.99, "dimensions_of_bonding": 3, "is_polar": false, "nearest_neighbours_Å": {"Mn–Cl": 2.52, "Hg–Cl": 2.66, "Cs–Cl": 3.66}, "neighbours": {"Cs": "12 Cl at 3.66 Å [CsCl₁₂ cuboctahedron]", "Hg": "6 Cl at 2.66 Å [HgCl₆ octahedron]", "Mn": "6 Cl at 2.52 Å [MnCl₆ octahedron]", "Cl": "1 Mn at 2.52 Å, 1 Hg at 2.66 Å (Mn–Cl–Hg 180°) and 4 Cs at 3.66 Å"}, "lowest_mixture_of_other_formulas": [{"formula": "CsHgCl3", "space_group": "P3_2", "share_of_atoms": 0.5, "formation_energy_eV_per_atom": -1.435, "structure_is_from": "the Materials Project"}, {"formula": "CsMnCl3", "space_group": "R-3m", "share_of_atoms": 0.5, "formation_energy_eV_per_atom": -1.982, "structure_is_from": "the Materials Project"}], "energy_above_that_mixture_meV_per_atom": 7}, "structure": {"cell": {"a": 10.358}, "sites": [["Cs", "8c", 0.25, 0.25, 0.25], ["Hg", "4a", 0, 0, 0], ["Mn", "4b", 0.5, 0.5, 0.5], ["Cl", "24e", 0.257, 0, 0]], "relaxed_in": "r²SCAN+U+rVV10 (U = 1.7 eV on Mn)", "before_relaxation": {"source": "a calculated one from the Alexandria database", "space_group": "I4/mmm", "cell": {"a": 7.564, "c": 10.433}, "sites": [["Cs", "4d", 0, 0.5, 0.25], ["Hg", "2a", 0, 0, 0], ["Mn", "2b", 0, 0, 0.5], ["Cl", "4e", 0, 0, 0.2421], ["Cl", "8h", 0.2692, 0.2692, 0]]}}, "notes_on_the_results": {"notes": ["The crystal's relaxation began in space group I4/mmm with 10 atoms in the primitive cell, and ended within 0.03 Å of the higher symmetry of space group Fm-3m.", "Through its 6 Cl, Hg shares corners with 6 Mn. Through its 6 Cl, Mn shares corners with 6 Hg. That count leaves out Cs.", "Occupations of the d shells' natural orbitals, out of 1 for each spin, with U = 1.7 eV on Mn: Mn, majority 1.00 × 3, 0.98 × 2 and minority 0.10 × 2, 0.03 × 3."]}, "run_times": {"relaxation_and_ground_state": ["The learned potential PET-OMat, first guess at the structure, which DFT may not use (10 atoms): 12 s on 4 vCPUs (AMD EPYC).", "r²SCAN+U+rVV10 single point, 3 runs (10 atoms, spin-polarised): from 6 s (3×3×3 k-mesh) to 15 s (4×4×4 k-mesh, light settings) on 4 vCPUs, summing to 35 s.", "r²SCAN+U+rVV10 single point, 4 runs (spin-polarised): from 4 s to 10 s (both of those: 20 atoms, 32 k-points, light settings) on 16 vCPUs, summing to 31 s.", "r²SCAN+U+rVV10 relaxation (10 atoms, 3×3×3 k-mesh, spin-polarised, 7 steps): 21 s on 4 vCPUs (Intel Xeon).", "r²SCAN+U+rVV10 relaxation, 6 runs (spin-polarised): from 6 s (10 atoms, 5×5×5 k-mesh, 2 steps) to 27 s (20 atoms, 32 k-points, 4 steps) on 16 vCPUs, summing to 97 s.", "r²SCAN+U+rVV10 single point with band energies, 3 runs (20 atoms, spin-polarised): from 13 s (72 k-points, bands at 4 k-points) to 46 s (72 k-points, bands at 42 k-points) on 16 vCPUs, summing to 72 s.", "r²SCAN+U+rVV10+SOC single point with band energies (20 atoms, 16 k-points, bands at 9 k-points): 19 s on 16 vCPUs (AMD EPYC).", "Together these used 63 vCPU-minutes."]}}